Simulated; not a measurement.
{"formula": "Ga2S3", "space_group": "Cmc2_1", "property": "lattice thermal conductivity", "of": {"temperature_K": 600}, "method": {"name": "the phonons' Boltzmann equation with three-phonon, four-phonon and isotope scattering, and wave-like tunnelling between branches, on forces from r²SCAN+rVV10", "program": "The DFT code, phono3py 4.13 and FourPhonon 1.3, with our own scripts for the force constants", "known_error": "In our test of r²SCAN+rVV10 near 300 K on 14 crystals of layers or chains, and none of molecules, it was typically a factor of 1.4 from the measured value, and mostly too high."}, "notes": ["The conductivity is a mean over directions, for the perfect lattice as it is at 0 K, whether or not that survives to this temperature.", "The force constants were fitted to the forces in 142 randomly displaced supercells, with Born charges found by perturbation theory with r²SCAN.", "The strongest bonds set the cubic forces' share, which says little of a loosely held atom.", "The carriers' medians are weighted by the heat that each mode carries, and that of the free path needn't be the product of the other two. These medians follow whichever modes still carry the heat, so more scattering can raise them.", "Branches are counted from the lowest at each wavevector.", "The phonons' mesh has 918 wavevectors, and a listed mode's share of the heat is that of all its equivalent wavevectors together. The modes nearest Γ also stand for the longer waves that the mesh misses, so their shares, and those of the lowest frequencies, depend on the mesh.", "Tunnelling between branches is in the conductivity, and is left out of the shares of the heat and of the medians.", "An element's sites are numbered in the order in which the structure lists them.", "Wavevectors q are in the reciprocal axes of the conventional cell. After ≡ comes the shortest equivalent one.", "The remaining notes are on the crystal's structure and ground state.", "The gap in r²SCAN+rVV10 is typically 20 to 30% too narrow, by our tests."], "caution": "Some of these results are doubtful; see the notes after them.", "values": {"conductivity_W_per_m_K": 1.5, "conductivity_by_axis_W_per_m_K": {"a": null, "b": null, "c": 2.2}, "isotopically_pure_conductivity_W_per_m_K": 1.5, "conductivity_in_100_nm_grains_W_per_m_K": 1.2, "frequency_below_which_heat_is_carried_in_100_nm_grains_cm-1": {"50%": 48, "90%": 148}, "percent_of_heat_by_the_lowest_three_branches_in_100_nm_grains": 68, "lattice_thermal_diffusivity_mm2_per_s": 0.76, "isochoric_heat_capacity_MJ_per_m3_K": 2.01, "heat_carriers": {"median_free_path_nm": 17, "median_speed_km_per_s": 2.6, "median_lifetime_ps": 5.5, "percent_of_heat_capacity_that_carries_half_the_heat": 0.55}, "frequency_below_which_heat_is_carried_cm-1": {"50%": 41, "90%": 129}, "percent_of_heat_by_frequency_cm-1": {"0 to 25": 19, "25 to 50": 44, "50 to 75": 11, "75 to 100": 9, "100 to 125": 5, "125 to 150": 3, "150 to 175": 1, "175 to 200": 1, "200 to 225": 1, "over 225": 5}, "percent_of_heat_by_branch": {"1": 25, "2": 20, "3": 29, "4": 2, "5": 2, "6": 5, "7 to 30": 16}, "modes_that_carry_the_most_heat": [{"branch": 3, "at": "q = (0, 1/3, 1/9)", "equivalent_wavevectors": 4, "frequency_cm-1": 41, "speed_km_per_s": 6.2, "lifetime_ps": 12, "percent_of_heat": 5.2}, {"branch": 3, "at": "q = (0, 0, 1/9)", "equivalent_wavevectors": 2, "frequency_cm-1": 41, "speed_km_per_s": 6.4, "lifetime_ps": 13, "percent_of_heat": 3.8}, {"branch": 3, "at": "q = (0, 2/3, 1/9)", "equivalent_wavevectors": 4, "frequency_cm-1": 41, "speed_km_per_s": 5.6, "lifetime_ps": 9.9, "percent_of_heat": 2.7}, {"branch": 3, "at": "q = (1/17, 1/3, 1/9)", "equivalent_wavevectors": 8, "frequency_cm-1": 48, "speed_km_per_s": 5.1, "lifetime_ps": 4.8, "percent_of_heat": 2.5}, {"branch": 3, "at": "q = (1/17, 1/3, 0)", "equivalent_wavevectors": 4, "frequency_cm-1": 34, "speed_km_per_s": 4.8, "lifetime_ps": 8.3, "percent_of_heat": 2.1}, {"branch": 1, "at": "q = (1/17, 1/3, 0)", "equivalent_wavevectors": 4, "frequency_cm-1": 17, "speed_km_per_s": 2.8, "lifetime_ps": 23, "percent_of_heat": 2.0}, {"branch": 3, "at": "q = (0, 1/3, 0)", "equivalent_wavevectors": 2, "frequency_cm-1": 19, "speed_km_per_s": 3.0, "lifetime_ps": 33, "percent_of_heat": 1.9}, {"branch": 2, "at": "q = (1/17, 1/3, 1/9)", "equivalent_wavevectors": 8, "frequency_cm-1": 32, "speed_km_per_s": 3.3, "lifetime_ps": 8.4, "percent_of_heat": 1.8}], "heat_capacity_weighted_anharmonic_linewidth_percent_of_frequency": 7.5, "cubic_forces_at_classical_thermal_displacements_percent_of_harmonic": 23, "four_phonon_percent_of_heat_carrying_phonons_scattering": 12, "tunnelling_percent_of_conductivity": 16}, "structure": {"cell": {"a": 3.632, "b": 18.583, "c": 5.93}, "sites": [["Ga", "4a", 0, 0.1191, 0], ["Ga", "4a", 0, 0.3314, 0.0551], ["S", "4a", 0, 0.1081, 0.3742], ["S", "4a", 0, 0.2259, 0.8], ["S", "4a", 0, 0.4327, 0.3348]], "relaxed_in": "r²SCAN+rVV10", "starting_structure": "a calculated one from the Alexandria database"}, "ground_state": {"method": "r²SCAN+rVV10", "program": "dft", "energy_above_hull_meV_per_atom": 65, "magnetic_order": "none"}, "notes_on_the_results": {"notes": ["The lowest value by direction isn't settled, since much of it is tunnelling between modes, which this method overestimates across weakly bound layers or chains. So only the highest counts as a value.", "The conductivity would be 12% higher without four-phonon scattering, and unchanged in the relaxation-time approximation.", "Our own correction for the longest sound waves, which phono3py's mesh samples poorly, gives 12% of the conductivity.", "The grains' walls are taken to scatter every phonon. The conductivity in grains includes 0.24 W/(m K) of tunnelling, which was calculated again with the walls' scattering added to the modes' widths.", "Tunnelling isn't calculated again for the mean values without four-phonon scattering and with one isotope of each element, but is held at 0.24 W/(m K).", "By the fitted force constants, the lowest optical mode at Γ is 49 cm⁻¹, moving the atoms mostly along a, with 73% of its kinetic energy on Ga (48% on Ga2 and 24% on Ga1) and 27% on S (17% on S1); and the lowest mode of the waves that double the cell, at the zone-boundary point q = (1, 0, 0) ≡ (0, 1, 0), is 14 cm⁻¹, moving the atoms mostly along c, with 60% of its kinetic energy on Ga (31% on Ga2 and 29% on Ga1) and 40% on S (14% on S2 and 13% on S1). Under 40 cm⁻¹ the fit can be off by tens of cm⁻¹, and can hide a weak instability. A mode can be low because its atoms are heavy, so these shares needn't show which atom is held most loosely.", "At 600 K its phonons are strongly damped. Heat then also shifts their frequencies, which is left out, and can change the value by a third or more.", "In its harmonic spectrum, by frozen waves, a mode at Γ or on the zone's boundary is too soft, beside the calculation's noise, to be sure of its frequency or that it's real.", "The remaining notes are on the crystal's structure and ground state.", "The crystal lies 65 meV per atom above another structure of this formula, a measured one (COD 8101056) in space group Cc."]}, "run_times": {"this_property": ["Drawing of randomly displaced supercells: 2 s on 4 vCPUs (AMD EPYC).", "r²SCAN+rVV10 single point, 142 runs: from 3 s (30 atoms, 12 k-points) to 23 s (50 atoms, 24 k-points) on 16 vCPUs, summing to 26 min.", "r²SCAN+rVV10 single point, 4 runs (30 atoms, 10 k-points): 25 s each on 4 vCPUs (Intel Xeon), summing to 1.7 min.", "r²SCAN DFPT permittivity and Born charges with their ground state (10 atoms, 135 k-points, further k-points of its own for the field's response): 21 s on 16 vCPUs (Intel Xeon).", "phono3py and FourPhonon, phonon Boltzmann transport with three-phonon scattering and randomly sampled four-phonon processes, after a fit of force constants to given forces (10 atoms, 918 three-phonon q-points): 4.2 min on 16 vCPUs (Intel Xeon).", "Together these used 8.2 vCPU-hours."]}}